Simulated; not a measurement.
{"formula": "CaCuSn2", "space_group": "Cmcm", "property": "electric field gradients and quadrupole couplings", "method": {"name": "r²SCAN", "program": "dft", "known_error": "In our tests on 74 crystals, 83 quadrupole couplings of various elements lay typically 10% from the measured ones, and within 25% four times in five, though small ones can be far off."}, "notes": ["The gradients are for atoms at rest. Vzz is the tensor's principal value of largest size. A coupling is the size of eQVzz/h, for the isotope's tabulated quadrupole moment Q (Stone, IAEA, INDC(NDS)-0833, 2021).", "Spin–orbit coupling is left out, which can move the gradients at and beside Sn. In our tests it moved some heavy elements' by next to nothing, and Bi's in Bi₂Se₃ by over half."], "caution": "Some of these results are doubtful; see the notes after them.", "structure": {"cell": {"a": 4.303, "b": 11.79, "c": 7.291}, "sites": [["Ca", "4c", 0, 0.0661, 0.25], ["Cu", "4c", 0, 0.7981, 0.25], ["Sn", "8f", 0, 0.3558, 0.045]], "relaxed_in": "r²SCAN", "starting_structure": "a calculated one from the Alexandria database"}, "values": {"sites": {"Ca": {"Vzz_1e21_V_per_m2": -0.24, "asymmetry": 0.39, "isotope": "43Ca", "quadrupole_coupling_size_MHz": 0.238, "highest_NQR_line_MHz": 0.05}, "Cu": {"Vzz_1e21_V_per_m2": 0.75, "asymmetry": 0.23, "Vzz_axis": "along c", "isotope": "63Cu", "quadrupole_coupling_size_MHz": 4.0, "highest_NQR_line_MHz": 2.02}, "Sn": {"Vzz_1e21_V_per_m2": 12.2, "asymmetry": 0.67}}}, "ground_state": {"method": "r²SCAN", "program": "dft", "energy_above_hull_meV_per_atom": 78, "magnetic_order": "none"}, "notes_on_the_results": {"notes": ["By Löwdin's projections, Cu's d orbitals hold 9.73 electrons, and dxy + dx²−y² − (dxz + dyz)/2 − dz² is +0.02, with z along the axis of Vzz. These counts move charge from anions to cations, so they compare only between sites with like neighbours, and to about 0.03 electron. A positive imbalance makes Vzz more positive, but uneven p orbitals, which aren't counted, often outweigh it.", "At Ca and Sn, a coarser mesh of k-points may change the gradient by up to a quarter, or by 0.04 × 10²¹ V/m² where it is small.", "The remaining notes are on the crystal's structure and ground state.", "Another structure of this formula, one built by analogy with a form of SrCuSn₂, in space group Cmcm too but with its atoms arranged differently, lies 59 meV per atom below the crystal."]}, "run_times": {"this_property": ["r²SCAN single point with electric field gradients, 2 runs (8 atoms): 16 s (1,120 k-points) and 26 s (2,240 k-points) on 16 vCPUs (Intel Xeon).", "r²SCAN single point (8 atoms, 540 k-points): 60 s on 4 vCPUs (Intel Xeon).", "Together these used 15 vCPU-minutes."]}}